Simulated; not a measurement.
{"step": "N2H4* → NH2NH* + H*", "covered_by": "PF3*, 4 in the cell, or 3.6 a nm²", "face": "Mo(110)", "about": "Part of a network of reactions for the thermal atomic layer deposition of Mo on itself. The slab was cut from the crystal at rev-vdW-DF2's lattice (a = 3.149 Å), and is 6.7 Å thick, with its lowest 50% of atoms held. In rev-vdW-DF2's tests of this slab with Cl, CO and an adatom, a finer k-mesh than the energies' moved an energy of adsorption by up to 0.03 eV (1.5%), a wider cell (where the site was the same) by 0.02 eV (0.8%), and more held layers by 0.02 eV (0.9%), where the percentages are of those energies' mean size. ", "method": "Plane-wave PAW DFT in our DFT code. rev-vdW-DF2 made the structures and vibrations, from starts that learned potentials proposed, and r²SCAN+rVV10, optB88-vdW and RPBE are single points on those structures. optB88-vdW is close kin to rev-vdW-DF2, so their agreement shows little. RPBE has no dispersion, so it binds large fragments too weakly, to the slab and to each other. A star marks what is adsorbed. Energies are electronic, with no zero-point energy unless they say so. PET-MAD ran with D3 dispersion. The slab is Mo64, with its lowest 32 atoms held, in a cell of 1.12 nm² by 22.5 Å, with a dipole correction. Its k-mesh is 2×2 shifted for structures and 3×3 for energies, which are extrapolated from a Gaussian smearing of 0.2 eV. Each energy had a search for lower electronic states. rev-vdW-DF2's also tested for a magnet, and the other methods have spin only where it found one. In a bond or a structure the slab's atoms are marked (s) and the layer's (l), and z is from the slab's highest atom under the layer alone. Atoms count as bonded within 1.22 times the sum of their covalent radii plus 0.1 Å, and hollows of different stacking aren't told apart. Wavenumbers are with the slab held still, so by the reduced mass the stretch of a bond to one of its atoms is too low, by up to about half where that atom is much the lighter. The layer is held still too, so the stretch of a heavy atom's bond to one of its light atoms can be several times too low. The layer's copies are spectators, and whatever the equation names is added to them. Every structure has that same count, which stay whole on the slab but are arranged anew, and its energy is taken against the layer alone, as its own search arranged it, which needn't be the lowest way. What is added can squeeze the spectators into the rest of a small cell, which can cost more than on a wide face at this coverage. Only a metal atom that is added, bare or in a complex, may bond to spectators, and not if one of its ligands is their like. Any other bond to one counts as another species, and so as another step. Whether such a layer would form, or last at a process's temperature, isn't tested here. Each reactant and product is at its lowest found, in a cell of its own with the whole layer.", "the_layer_alone_in_rev-vdW-DF2": {"copies_by_their_bonds": {"P to 2 Mo": 4}}, "search": "The learned potential PET-MAD began 18 scans and 40 guesses with the bonds half made, tried tops in 112 further arrangements of the spectators, and refined the lowest. DFT tried 3 of its lowest paths, and a lower one may exist. Moves between sites, of the spectators too, are taken to be faster than the step.", "known_errors": ["Against 15 barriers of small molecules on Ru, Rh, Ir and NiAl, derived from measurements (three are those of functionals that match molecular beams, one of them RPBE), the mean absolute error was 0.41 eV (46% of the mean size) in rev-vdW-DF2, 0.50 (55%) in r²SCAN+rVV10, 0.35 (39%) in optB88-vdW and 0.16 (18%) in RPBE. On average rev-vdW-DF2 put the 7 from the gas 0.56 eV (77%) too low, the 5 splittings on the surface 0.29 eV (31%) too low and the 3 recombinations 0.28 eV (22%) too high. In rev-vdW-DF2, 29 differences between them of over 0.2 eV (0.87 on average) were 58% off, and 86% had the right sign. So rev-vdW-DF2 missed our pass mark (0.2 eV and 25%, with differences under 50% off and 85% right in sign). RPBE met it. Trends between faces are barely tested. No measured case had a halogen, a precursor or a large ligand, or was on Mo or a silicide.", "That check is of clean faces. Among spectators only two values were checked, water's binding among O on Ru and CO's barrier to burning among O on Rh (with 0.44 of a layer, against the measured 0.5), and the mean absolute error was 0.18 eV (20% of the mean size) in rev-vdW-DF2, 0.33 (37%) in r²SCAN+rVV10, 0.18 (21%) in optB88-vdW and 0.27 (30%) in RPBE. These are too few for a pass.", "A lower arrangement may exist. A fragment that is no step's reactant has seldom had such a start.", "Of 161 random states and tops on covered faces, a search twice as long from another seed found one lower by over 0.1 eV for 29 (18%), by 1.12 eV at most, and only a higher one for 25. It found one for 1 of the 2 that had none.", "In 14 random cases with no spin in the narrower cells, VASP's r²SCAN+rVV10 gave the saddles' heights over their two ends within 0.008 eV of this program's on average (1.0% of their mean size), and 0.04 eV at worst."], "outcome": "The top is a saddle that was converged on DFT's forces, with a negative curvature along its mode. DFT relaxations from its two sides gave the structures before and after it. Those could stop at 0.05 eV/Å, so either may be a shelf and no true minimum.", "top_above_the_reactants_eV": {"covered": {"rev-vdW-DF2": 0.88, "r²SCAN+rVV10": 0.97, "optB88-vdW": 0.9, "RPBE": 0.91, "range": "0.09 eV, 10% of their mean size (0.09 eV without RPBE)"}, "clean": {"rev-vdW-DF2": 0.58, "r²SCAN+rVV10": 0.59, "optB88-vdW": 0.63, "RPBE": 0.69}}, "top_above_the_free_molecule_eV": {"covered": {"rev-vdW-DF2": -1.5, "r²SCAN+rVV10": -1.56, "optB88-vdW": -1.46, "RPBE": -0.44, "range": "1.12 eV, 90% of their mean size (0.10 eV without RPBE)", "signs": "agree"}, "clean": {"rev-vdW-DF2": -1.15, "r²SCAN+rVV10": -1.29, "optB88-vdW": -1.09, "RPBE": -0.22}}, "top_above_the_products_eV": {"covered": {"rev-vdW-DF2": 1.87, "r²SCAN+rVV10": 1.93, "optB88-vdW": 1.88, "RPBE": 1.97, "range": "0.10 eV, 5% of their mean size (0.06 eV without RPBE)"}, "clean": {"rev-vdW-DF2": 1.83, "r²SCAN+rVV10": 1.93, "optB88-vdW": 1.87, "RPBE": 1.81}}, "reaction_energy_eV": {"covered": {"rev-vdW-DF2": -0.98, "r²SCAN+rVV10": -0.96, "optB88-vdW": -0.97, "RPBE": -1.06, "range": "0.10 eV, 10% of their mean size (0.02 eV without RPBE)", "signs": "agree"}, "clean": {"rev-vdW-DF2": -1.25, "r²SCAN+rVV10": -1.34, "optB88-vdW": -1.24, "RPBE": -1.12}}, "rise_of_the_top_from_the_clean_face_eV": {"rev-vdW-DF2": -0.35, "r²SCAN+rVV10": -0.28, "optB88-vdW": -0.38, "RPBE": -0.22, "range": "0.16 eV, 52% of their mean size (0.10 eV without RPBE)", "signs": "agree"}, "rates": {"about": "By transition-state theory, at kT/h over the highest in free energy of the top and the two sides, with no tunnelling, diffusion or count of equivalent paths. Where two fragments meet, a constant is per site, and is to be multiplied by both coverages. The adsorbate's atoms vibrate harmonically on a rigid slab, with imaginary modes and those under 50 cm⁻¹ raised to that, which understates the entropy of what is loosely bound. They leave out the layer's own vibrations and the entropy of its arrangements.", "°C": [200, 300, 400], "forward": {"rev-vdW-DF2_zero_point_change_to_the_top_eV": -0.19, "rev-vdW-DF2_prefactor_over_the_top_at_300_°C_per_s": "6.1e+12", "log10_rate_constant_per_s": {"rev-vdW-DF2": [5.4, 6.7, 7.7], "r²SCAN+rVV10": [4.4, 5.9, 7.0], "optB88-vdW": [5.2, 6.6, 7.5], "RPBE": [5.1, 6.5, 7.4], "range": [1.0, 0.8, 0.7], "range_without_RPBE": [1.0, 0.8, 0.7]}}, "backward": {"rev-vdW-DF2_zero_point_change_to_the_top_eV": -0.04, "rev-vdW-DF2_prefactor_over_the_top_at_300_°C_per_s": "1.5e+13", "log10_rate_constant_per_s": {"rev-vdW-DF2": [-6.4, -2.9, -0.5], "r²SCAN+rVV10": [-7.1, -3.5, -1.0], "optB88-vdW": [-6.5, -3.0, -0.6], "RPBE": [-7.5, -3.8, -1.3], "range": [1.1, 0.9, 0.8], "range_without_RPBE": [0.7, 0.6, 0.5]}}, "from_the_gas": {"about": "Of an ideal gas that is trapped at every collision, and then either leaves or takes this step, on 15 sites a nm². It assumes a free way to where the path begins, which may be a ready hole in the layer, so the real chance may be orders of magnitude lower.", "collisions_per_site_and_s_at_10_Pa": [14000.0, 13000.0, 12000.0], "log10_chance_per_collision_if_the_way_in_is_free": {"rev-vdW-DF2": [0.0, 0.0, 0.0], "r²SCAN+rVV10": [0.0, 0.0, 0.0], "optB88-vdW": [0.0, 0.0, 0.0], "RPBE": [-0.1, -0.3, -0.8], "range": [0.1, 0.3, 0.8], "range_without_RPBE": [0.0, 0.0, 0.0]}}}, "in_rev-vdW-DF2": {"apart": {"N2H4*": "N to 1 Mo (×2)", "H*": "H to 3 Mo", "NH2NH*": "N to 2 Mo; N to 1 Mo"}, "along_the_path": {"before": {"eV_against_the_top_on_the_structures_mesh": -0.53, "parting_N4–H6_Å": 1.03, "bonded": "N to 1 Mo (×2)"}, "top": {"eV_against_the_top_on_the_structures_mesh": 0.0, "parting_N4–H6_Å": 1.33, "bonded": "N to 1 Mo; N to 2 Mo; H to 1 Mo"}, "after": {"eV_against_the_top_on_the_structures_mesh": -1.79, "parting_N4–H6_Å": 2.86, "bonded": "N to 1 Mo; N to 2 Mo; H to 3 Mo"}}, "at_the_top": {"bonds_to_the_slab_Å": {"N1–Mo(s)": [2.28], "N4–Mo(s)": [2.24, 2.4], "H6–Mo(s)": [1.87]}, "own_bonds_Å": {"N1–H2": 1.03, "N1–H3": 1.03, "N1–N4": 1.47, "N4–H5": 1.03, "N4–H6": 1.33}, "bader_charge_e": -0.17, "bader_charges_e": {"N1": -0.74, "H2": 0.42, "H3": 0.4, "N4": -0.73, "H5": 0.41, "H6": 0.07}, "work_function_eV": {"the_layer_alone": 5.43, "with_it": 5.05}, "wavenumbers_cm-1": "1242i 172 200 279 348 446 590 758 869 964 1078 1226 1281 1573 1629 3250 3263 3369", "to_the_nearest_spectators_Å": ["H2–F(l) 2.12", "H3–F(l) 2.39", "H5–F(l) 2.46"], "structure_Å": "N1 0.00 0.00 2.14; H2 -0.27 0.85 2.65; H3 0.65 -0.56 2.72; N4 -1.21 -0.76 1.82; H5 -1.79 -0.93 2.66; H6 -0.51 -1.88 1.65; Mo(s) 0.66 0.31 -0.02; Mo(s) -2.13 0.26 0.05; Mo(s) -1.15 -2.25 -0.07; F(l) -0.73 2.92 2.57; F(l) 2.34 -2.23 2.95; F(l) -3.39 -2.79 2.75"}}, "doubts": ["The barrier to getting through the layer from the gas has no estimate here, and may be what limits this step."], "run_times": ["a search for a fragment's layers with the learned potential PET-MAD (100 atoms): 1,724 s on 16 vCPUs (AMD EPYC).", "anneals by molecular dynamics, and relaxations with a learned potential, and not DFT (80 atoms): 136 s on one shared H100.", "relaxations with a learned potential, and not DFT (80 atoms): 2 s on one shared H100.", "rev-vdW-DF2 relaxation of a slab in our DFT code, 4 runs (80 atoms): 126 to 213 s each on 16 vCPUs (AMD EPYC).", "rev-vdW-DF2 single point on a slab in our DFT code, with a search for lower electronic states, 3 runs (80 to 86 atoms): 33 to 316 s each on 16 vCPUs (AMD EPYC).", "a search for a fragment's poses with the learned potential PET-MAD (70 atoms): 176 s on 16 vCPUs (AMD EPYC).", "a search for a step's saddles with the learned potential PET-MAD, 2 runs (70 to 86 atoms): 1,095 to 1,137 s each on 16 vCPUs (AMD EPYC).", "a search for a fragment's poses among spectators with the learned potential PET-MAD (86 atoms): 567 s on 16 vCPUs (Intel Xeon).", "rev-vdW-DF2 search for a saddle and its ends in our DFT code, with the learned potential PET-MAD choosing the steps (86 atoms): 1,877 s on 16 vCPUs (Intel Xeon).", "r²SCAN+rVV10 single point on a slab in our DFT code, with a search for lower electronic states, 2 runs (80 to 86 atoms): 118 to 286 s each on 16 vCPUs (AMD EPYC, Intel Xeon).", "optB88-vdW single point on a slab in our DFT code, with a search for lower electronic states, 2 runs (80 to 86 atoms): 39 to 78 s each on 16 vCPUs (AMD EPYC, Intel Xeon).", "RPBE single point on a slab in our DFT code, with a search for lower electronic states, 2 runs (80 to 86 atoms): 34 to 53 s each on 16 vCPUs (AMD EPYC).", "rev-vdW-DF2 force constants of an adsorbate by finite differences in our DFT code (86 atoms): 554 s on 16 vCPUs (AMD EPYC)."]}